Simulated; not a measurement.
{"material": "amorphous Ho₀.₇Ga₀.₃O₁.₅ on 4H-SiC", "family": "amorphous insulators on GaN and silicon carbide", "design": {"channel": "4H-SiC", "host": "Ho", "guest": "Ga", "share": 0.3, "nitrogen": 0}, "what": "one periodic stack of amorphous Ho₀.₇Ga₀.₃O₁.₅ and 4H-SiC(0001), with two interfaces", "formula": "Ga12Ho28C120H24O72Si120", "method": "Quenched from the melt with the learned potential PET-MAD, and partly relaxed in r²SCAN (our DFT code) with the channel's inner planes held. The barriers use this stack's line-up, HSE06 edges for the channel, and dielectric-dependent PBE0 edges for the vibrating glass. The channel is two mirrored halves, whose backs are capped with hydrogen and face each other across a gap.", "check_against_measurements": {"summary": "Barriers for holes were compared with 18 photoemission values from three groups, mostly of simple oxides on GaN. A change of insulator within one group's values was 0.63 eV off, against 1.03 eV for predicting no change, but among the metal oxides alone it was hardly better than predicting no change. Barriers for electrons failed the same check (1.6 eV off, no better than no change), and oxynitrides, the interface's own dipole and the other properties are unchecked.", "properties": {"barrier for holes": {"bar": "missed, with an error in a change of 0.63 eV, where 0.5 was allowed and predicting no change gives 1.03", "least_change_taken_as_resolved": "0.65 eV"}}, "failed": {"barrier for electrons": "an error in a change of 1.63 eV, against a bar of 0.50 and 1.60 for predicting no change"}}, "known_limit": "Against 12 measured cases on GaN and SiC, ten of this method's conduction edges were within about 0.8 eV, as often high as low. MgO's was about 3 eV too low, and that of an oxide of Al and Ti 1.5 eV too high. So a change in the barrier for electrons between insulators was no better than predicting none. Where our DFT code holds a lanthanide's 4f shell in the core, it uses pslibrary's PAW files with an added f projector. That projector was set by agreement with VASP, so a repeat in VASP isn't wholly independent.", "caveats": ["The learned potential treated Ho as Y. DFT has Ho with its 4f shell in the core, so the edges leave out any 4f levels.", "By our own rule, a cell is partly crystallised if its cations' strongest Bragg peak is over half a perfect crystal's. Glassy ones have 0.15 to 0.4 of it, and some lie between.", "The hybrid's gaps of these glasses can miss those of real films by about 2 eV either way. Silica's is 9.9 eV against a measured 8.9 (Afanas'ev and Stesmans, 2000), and MgO's barriers on GaN are 2.3 eV for holes and 0.1 for electrons, against a measured 1.2 and 2.8 (Supardan and colleagues, 2019)."], "quench_ps": 13.8, "partly_crystallised": false, "strongest_bragg_peak_of_the_cations": 0.289, "barriers_ev": {"electrons": -0.049, "holes": 2.282}, "r2scan_gap_at_one_k_point_ev": 2.165, "largest_force_left_ev_angstrom": 0.055, "structure_from_learned_potential": {"lattice_angstrom": [[9.228, 5.328, 0.0], [-9.228, 5.328, 0.0], [0.0, 0.0, 46.274]], "sites_fractional": [["Si", 0.0101, 0.4989, 0.5923], ["Si", 0.1677, 0.8319, 0.5913], ["Si", 0.9984, 0.9974, 0.5933], ["Si", 0.1595, 0.3227, 0.5919], ["Si", 0.3366, 0.6756, 0.5925], ["Si", 0.3313, 0.1623, 0.5929], ["Si", 0.4945, 0.498, 0.5934], ["Si", 0.6672, 0.8344, 0.5937], ["Si", 0.5005, 0.0022, 0.5905], ["Si", 0.669, 0.3358, 0.5921], ["Si", 0.8336, 0.6654, 0.593], ["Si", 0.8312, 0.1663, 0.5932], ["C", 0.1692, 0.6672, 0.5778], ["C", 0.3338, 0.0003, 0.5778], ["C", 0.1663, 0.1612, 0.5788], ["C", 0.3288, 0.4991, 0.5801], ["C", 0.504, 0.8367, 0.5785], ["C", 0.4986, 0.3326, 0.5799], ["C", 0.6647, 0.665, 0.58], ["C", 0.833, 0.9993, 0.5796], ["C", 0.6672, 0.1693, 0.5784], ["C", 0.8378, 0.5003, 0.5799], ["C", 0.9982, 0.8317, 0.579], ["C", 0.9982, 0.329, 0.5781], ["Si", 0.1671, 0.6665, 0.5376], ["Si", 0.3333, 0.0004, 0.5375], ["Si", 0.1665, 0.1653, 0.5379], ["Si", 0.3323, 0.4999, 0.5385], ["Si", 0.5008, 0.8338, 0.5378], ["Si", 0.4996, 0.3331, 0.5383], ["Si", 0.6663, 0.6666, 0.5385], ["Si", 0.8332, 0.9998, 0.5384], ["Si", 0.6671, 0.1674, 0.5377], ["Si", 0.8343, 0.5001, 0.5383], ["Si", 0.9992, 0.8331, 0.5381], ["Si", 0.9995, 0.3325, 0.5378], ["C", 0.1667, 0.5, 0.5243], ["C", 0.3333, 0.8333, 0.5243], ["C", 0.1667, 1.0, 0.5243], ["C", 0.3333, 0.3333, 0.5243], ["C", 0.5, 0.6667, 0.5243], ["C", 0.5, 0.1667, 0.5243], ["C", 0.6667, 0.5, 0.5243], ["C", 0.8333, 0.8333, 0.5243], ["C", 0.6667, 1.0, 0.5243], ["C", 0.8333, 0.3333, 0.5243], ["C", 0.0, 0.6667, 0.5243], ["C", 0.0, 0.1667, 0.5243], ["Si", 0.1667, 0.5, 0.4834], ["Si", 0.3333, 0.8333, 0.4834], ["Si", 0.1667, 1.0, 0.4834], ["Si", 0.3333, 0.3333, 0.4834], ["Si", 0.5, 0.6667, 0.4834], ["Si", 0.5, 0.1667, 0.4834], ["Si", 0.6667, 0.5, 0.4834], ["Si", 0.8333, 0.8333, 0.4834], ["Si", 0.6667, 1.0, 0.4834], ["Si", 0.8333, 0.3333, 0.4834], ["Si", 0.0, 0.6667, 0.4834], ["Si", 0.0, 0.1667, 0.4834], ["C", 0.1667, 0.6667, 0.4698], ["C", 0.3333, 0.0, 0.4698], ["C", 0.1667, 0.1667, 0.4698], ["C", 0.3333, 0.5, 0.4698], ["C", 0.5, 0.8333, 0.4698], ["C", 0.5, 0.3333, 0.4698], ["C", 0.6667, 0.6667, 0.4698], ["C", 0.8333, 0.0, 0.4698], ["C", 0.6667, 0.1667, 0.4698], ["C", 0.8333, 0.5, 0.4698], ["C", 0.0, 0.8333, 0.4698], ["C", 0.0, 0.3333, 0.4698], ["Si", 0.1667, 0.6667, 0.429], ["Si", 0.3333, 0.0, 0.429], ["Si", 0.1667, 0.1667, 0.429], ["Si", 0.3333, 0.5, 0.429], ["Si", 0.5, 0.8333, 0.429], ["Si", 0.5, 0.3333, 0.429], ["Si", 0.6667, 0.6667, 0.429], ["Si", 0.8333, 0.0, 0.429], ["Si", 0.6667, 0.1667, 0.429], ["Si", 0.8333, 0.5, 0.429], ["Si", 0.0, 0.8333, 0.429], ["Si", 0.0, 0.3333, 0.429], ["C", 1.0, 0.5, 0.4155], ["C", 0.1667, 0.8333, 0.4155], ["C", 0.0, 0.0, 0.4155], ["C", 0.1667, 0.3333, 0.4155], ["C", 0.3333, 0.6667, 0.4155], ["C", 0.3333, 0.1667, 0.4155], ["C", 0.5, 0.5, 0.4155], ["C", 0.6667, 0.8333, 0.4155], ["C", 0.5, 1.0, 0.4155], ["C", 0.6667, 0.3333, 0.4155], ["C", 0.8333, 0.6667, 0.4155], ["C", 0.8333, 0.1667, 0.4155], ["Si", 1.0, 0.5, 0.3746], ["Si", 0.1667, 0.8333, 0.3746], ["Si", 0.0, 0.0, 0.3746], ["Si", 0.1667, 0.3333, 0.3746], ["Si", 0.3333, 0.6667, 0.3746], ["Si", 0.3333, 0.1667, 0.3746], ["Si", 0.5, 0.5, 0.3746], ["Si", 0.6667, 0.8333, 0.3746], ["Si", 0.5, 1.0, 0.3746], ["Si", 0.6667, 0.3333, 0.3746], ["Si", 0.8333, 0.6667, 0.3746], ["Si", 0.8333, 0.1667, 0.3746], ["C", 0.1667, 0.6667, 0.3609], ["C", 0.3333, 0.0, 0.3609], ["C", 0.1667, 0.1667, 0.3609], ["C", 0.3333, 0.5, 0.3609], ["C", 0.5, 0.8333, 0.3609], ["C", 0.5, 0.3333, 0.3609], ["C", 0.6667, 0.6667, 0.3609], ["C", 0.8333, 0.0, 0.3609], ["C", 0.6667, 0.1667, 0.3609], ["C", 0.8333, 0.5, 0.3609], ["C", 0.0, 0.8333, 0.3609], ["C", 0.0, 0.3333, 0.3609], ["H", 0.1667, 0.6667, 0.3378], ["H", 0.3333, 0.0, 0.3378], ["H", 0.1667, 0.1667, 0.3378], ["H", 0.3333, 0.5, 0.3378], ["H", 0.5, 0.8333, 0.3378], ["H", 0.5, 0.3333, 0.3378], ["H", 0.6667, 0.6667, 0.3378], ["H", 0.8333, 0.0, 0.3378], ["H", 0.6667, 0.1667, 0.3378], ["H", 0.8333, 0.5, 0.3378], ["H", 0.0, 0.8333, 0.3378], ["H", 0.0, 0.3333, 0.3378], ["Si", 0.0001, 0.5077, 0.0014], ["Si", 0.1681, 0.8396, 0.9991], ["Si", 0.9988, 0.0005, 0.9976], ["Si", 0.1634, 0.3342, 0.0016], ["Si", 0.3287, 0.6681, 0.9994], ["Si", 0.3336, 0.172, 0.0009], ["Si", 0.4966, 0.5035, 0.0001], ["Si", 0.6641, 0.8394, 0.9993], ["Si", 0.5006, 0.0033, 0.0003], ["Si", 0.6643, 0.3387, 0.9994], ["Si", 0.8325, 0.6706, 0.9987], ["Si", 0.8334, 0.1731, 0.0021], ["C", 0.1666, 0.6718, 0.0139], ["C", 0.3346, 0.0046, 0.0134], ["C", 0.1639, 0.1674, 0.0134], ["C", 0.3308, 0.5021, 0.0135], ["C", 0.4969, 0.8346, 0.0134], ["C", 0.4997, 0.339, 0.0141], ["C", 0.6652, 0.6714, 0.0124], ["C", 0.8326, 0.0037, 0.0129], ["C", 0.6657, 0.1718, 0.0137], ["C", 0.8313, 0.5039, 0.0132], ["C", 0.9988, 0.8353, 0.0127], ["C", 0.9994, 0.3387, 0.0144], ["Si", 0.1669, 0.6679, 0.0544], ["Si", 0.3335, 0.0005, 0.0543], ["Si", 0.1657, 0.1661, 0.0543], ["Si", 0.3332, 0.5004, 0.0545], ["Si", 0.4993, 0.8333, 0.0543], ["Si", 0.5002, 0.3345, 0.0546], ["Si", 0.6667, 0.6677, 0.0539], ["Si", 0.8333, 0.0, 0.0541], ["Si", 0.6663, 0.1677, 0.0546], ["Si", 0.8329, 0.501, 0.0542], ["Si", 0.9996, 0.8334, 0.0538], ["Si", 0.9999, 0.3342, 0.0551], ["C", 0.1667, 0.5, 0.0679], ["C", 0.3333, 0.8333, 0.0679], ["C", 0.1667, 1.0, 0.0679], ["C", 0.3333, 0.3333, 0.0679], ["C", 0.5, 0.6667, 0.0679], ["C", 0.5, 0.1667, 0.0679], ["C", 0.6667, 0.5, 0.0679], ["C", 0.8333, 0.8333, 0.0679], ["C", 0.6667, 1.0, 0.0679], ["C", 0.8333, 0.3333, 0.0679], ["C", 0.0, 0.6667, 0.0679], ["C", 0.0, 0.1667, 0.0679], ["Si", 0.1667, 0.5, 0.1088], ["Si", 0.3333, 0.8333, 0.1088], ["Si", 0.1667, 1.0, 0.1088], ["Si", 0.3333, 0.3333, 0.1088], ["Si", 0.5, 0.6667, 0.1088], ["Si", 0.5, 0.1667, 0.1088], ["Si", 0.6667, 0.5, 0.1088], ["Si", 0.8333, 0.8333, 0.1088], ["Si", 0.6667, 1.0, 0.1088], ["Si", 0.8333, 0.3333, 0.1088], ["Si", 0.0, 0.6667, 0.1088], ["Si", 0.0, 0.1667, 0.1088], ["C", 0.1667, 0.6667, 0.1225], ["C", 0.3333, 0.0, 0.1225], ["C", 0.1667, 0.1667, 0.1225], ["C", 0.3333, 0.5, 0.1225], ["C", 0.5, 0.8333, 0.1225], ["C", 0.5, 0.3333, 0.1225], ["C", 0.6667, 0.6667, 0.1225], ["C", 0.8333, 0.0, 0.1225], ["C", 0.6667, 0.1667, 0.1225], ["C", 0.8333, 0.5, 0.1225], ["C", 0.0, 0.8333, 0.1225], ["C", 0.0, 0.3333, 0.1225], ["Si", 0.1667, 0.6667, 0.1632], ["Si", 0.3333, 0.0, 0.1632], ["Si", 0.1667, 0.1667, 0.1632], ["Si", 0.3333, 0.5, 0.1632], ["Si", 0.5, 0.8333, 0.1632], ["Si", 0.5, 0.3333, 0.1632], ["Si", 0.6667, 0.6667, 0.1632], ["Si", 0.8333, 0.0, 0.1632], ["Si", 0.6667, 0.1667, 0.1632], ["Si", 0.8333, 0.5, 0.1632], ["Si", 0.0, 0.8333, 0.1632], ["Si", 0.0, 0.3333, 0.1632], ["C", 1.0, 0.5, 0.1767], ["C", 0.1667, 0.8333, 0.1767], ["C", 0.0, 0.0, 0.1767], ["C", 0.1667, 0.3333, 0.1767], ["C", 0.3333, 0.6667, 0.1767], ["C", 0.3333, 0.1667, 0.1767], ["C", 0.5, 0.5, 0.1767], ["C", 0.6667, 0.8333, 0.1767], ["C", 0.5, 1.0, 0.1767], ["C", 0.6667, 0.3333, 0.1767], ["C", 0.8333, 0.6667, 0.1767], ["C", 0.8333, 0.1667, 0.1767], ["Si", 1.0, 0.5, 0.2176], ["Si", 0.1667, 0.8333, 0.2176], ["Si", 0.0, 0.0, 0.2176], ["Si", 0.1667, 0.3333, 0.2176], ["Si", 0.3333, 0.6667, 0.2176], ["Si", 0.3333, 0.1667, 0.2176], ["Si", 0.5, 0.5, 0.2176], ["Si", 0.6667, 0.8333, 0.2176], ["Si", 0.5, 1.0, 0.2176], ["Si", 0.6667, 0.3333, 0.2176], ["Si", 0.8333, 0.6667, 0.2176], ["Si", 0.8333, 0.1667, 0.2176], ["C", 0.1667, 0.6667, 0.2313], ["C", 0.3333, 0.0, 0.2313], ["C", 0.1667, 0.1667, 0.2313], ["C", 0.3333, 0.5, 0.2313], ["C", 0.5, 0.8333, 0.2313], ["C", 0.5, 0.3333, 0.2313], ["C", 0.6667, 0.6667, 0.2313], ["C", 0.8333, 0.0, 0.2313], ["C", 0.6667, 0.1667, 0.2313], ["C", 0.8333, 0.5, 0.2313], ["C", 0.0, 0.8333, 0.2313], ["C", 0.0, 0.3333, 0.2313], ["H", 0.1667, 0.6667, 0.2544], ["H", 0.3333, 0.0, 0.2544], ["H", 0.1667, 0.1667, 0.2544], ["H", 0.3333, 0.5, 0.2544], ["H", 0.5, 0.8333, 0.2544], ["H", 0.5, 0.3333, 0.2544], ["H", 0.6667, 0.6667, 0.2544], ["H", 0.8333, 0.0, 0.2544], ["H", 0.6667, 0.1667, 0.2544], ["H", 0.8333, 0.5, 0.2544], ["H", 0.0, 0.8333, 0.2544], ["H", 0.0, 0.3333, 0.2544], ["Ga", 0.17, 0.7368, 0.7002], ["O", 0.8254, 0.6556, 0.6288], ["O", 0.6904, 0.0257, 0.8591], ["O", 0.1747, 0.8372, 0.6256], ["O", 0.5172, 0.2635, 0.798], ["Ga", 0.0334, 0.9247, 0.7225], ["Ho", 0.9881, 0.7243, 0.8593], ["O", 0.1766, 0.8431, 0.9643], ["O", 0.2178, 0.6464, 0.7925], ["O", 0.5408, 0.3702, 0.9155], ["O", 0.6696, 0.6622, 0.9155], ["O", 0.6553, 0.1518, 0.7456], ["Ho", 0.1964, 0.4622, 0.8684], ["O", 0.501, 0.8504, 0.7531], ["O", 0.5198, 0.1345, 0.6814], ["Ho", 0.4646, 0.1421, 0.9326], ["Ho", 0.6488, 0.3092, 0.7122], ["O", 0.9565, 0.9131, 0.8695], ["O", 0.3105, 0.3408, 0.7754], ["O", 0.4316, 0.2127, 0.7339], ["O", 0.3882, 0.6973, 0.8477], ["O", 0.1431, 0.588, 0.7263], ["Ho", 0.8979, 0.8551, 0.9244], ["Ho", 0.4074, 0.9929, 0.7339], ["O", 0.2682, 0.1368, 0.9074], ["Ho", 0.8807, 0.5074, 0.6552], ["O", 0.9318, 0.731, 0.7359], ["O", 0.117, 0.3595, 0.6835], ["O", 0.0057, 0.7301, 0.906], ["O", 0.3507, 0.6982, 0.6276], ["O", 0.8513, 0.1292, 0.7985], ["Ga", 0.0011, 0.349, 0.9488], ["Ho", 0.4262, 0.6717, 0.7236], ["Ho", 0.6517, 0.6511, 0.6567], ["O", 0.0376, 0.7087, 0.6742], ["Ho", 0.7199, 0.5955, 0.8039], ["O", 0.9838, 0.9981, 0.7548], ["Ho", 0.7571, 0.0063, 0.7335], ["O", 0.2565, 0.9514, 0.8513], ["O", 0.8242, 0.1639, 0.628], ["Ga", 0.6563, 0.5109, 0.9438], ["O", 0.3523, 0.3588, 0.8502], ["Ga", 0.3432, 0.4208, 0.8131], ["O", 0.3596, 0.4996, 0.9038], ["O", 0.0999, 0.0648, 0.8116], ["Ga", 0.9691, 0.902, 0.7898], ["O", 0.6568, 0.8518, 0.9635], ["O", 0.1531, 0.3892, 0.8168], ["Ga", 0.5076, 0.1746, 0.6441], ["Ga", 0.7377, 0.6335, 0.7261], ["Ga", 0.0201, 0.3888, 0.7127], ["O", 0.5199, 0.0129, 0.9649], ["Ho", 0.3216, 0.0361, 0.807], ["O", 0.9001, 0.4459, 0.7925], ["Ho", 0.8397, 0.187, 0.8898], ["O", 0.7803, 0.8289, 0.8036], ["O", 0.24, 0.9099, 0.7681], ["O", 0.006, 0.5077, 0.9656], ["O", 0.3345, 0.1525, 0.6296], ["O", 0.4915, 0.5052, 0.9638], ["Ga", 0.4704, 0.3287, 0.7645], ["O", 0.5081, 0.5873, 0.8038], ["Ho", 0.4457, 0.9037, 0.8648], ["Ho", 0.4507, 0.7655, 0.8008], ["Ho", 0.1326, 0.9441, 0.6579], ["O", 0.6626, 0.832, 0.6297], ["Ho", 0.0673, 0.6763, 0.7664], ["O", 0.9658, 0.2448, 0.7392], ["Ho", 0.5336, 0.8932, 0.6611], ["O", 0.0006, 0.9992, 0.6291], ["O", 0.8396, 0.1894, 0.9658], ["O", 0.6667, 0.3368, 0.6287], ["Ho", 0.9503, 0.1388, 0.6609], ["O", 0.6386, 0.1232, 0.9145], ["O", 0.1499, 0.3312, 0.9657], ["O", 0.5038, 0.0145, 0.6262], ["O", 0.1459, 0.2987, 0.6269], ["O", 0.6982, 0.5294, 0.6913], ["O", 0.0344, 0.3983, 0.9113], ["O", 0.3418, 0.1855, 0.966], ["Ho", 0.2729, 0.4958, 0.6501], ["O", 0.0523, 0.5471, 0.8525], ["Ho", 0.2983, 0.3147, 0.9338], ["O", 0.7446, 0.5781, 0.8498], ["Ho", 0.152, 0.6938, 0.9321], ["O", 0.8205, 0.6626, 0.9629], ["O", 0.6549, 0.3464, 0.964], ["Ho", 0.1741, 0.1081, 0.8652], ["O", 0.6633, 0.7533, 0.7273], ["O", 0.6565, 0.4882, 0.755], ["O", 0.3669, 0.7992, 0.9085], ["O", 0.4804, 0.4964, 0.6292], ["O", 0.0326, 0.4967, 0.6272], ["Ga", 0.692, 0.0321, 0.9439], ["Ho", 0.5565, 0.5052, 0.8783], ["O", 0.4663, 0.6471, 0.6786], ["Ho", 0.4812, 0.6983, 0.9307], ["O", 0.9742, 0.7403, 0.8032], ["Ho", 0.7036, 0.2089, 0.7915], ["O", 0.1992, 0.9263, 0.7089], ["O", 0.3206, 0.6601, 0.9641], ["O", 0.8656, 0.3871, 0.6952], ["O", 0.7308, 0.0139, 0.6882], ["O", 0.9915, 0.9883, 0.6895], ["O", 0.8174, 0.015, 0.9176], ["Ga", 0.0655, 0.504, 0.8147], ["O", 0.9944, 0.9919, 0.9631], ["Ho", 0.8534, 0.0025, 0.8371], ["Ho", 0.0645, 0.2217, 0.7783], ["O", 0.0298, 0.2102, 0.8654], ["O", 0.4969, 0.9878, 0.8129], ["O", 0.3714, 0.8192, 0.6988]]}, "structure_after_r2scan": {"lattice_angstrom": [[9.228, 5.328, 0.0], [-9.228, 5.328, 0.0], [0.0, 0.0, 46.274]], "sites_fractional": [["Si", 0.0093, 0.4977, 0.5922], ["Si", 0.1677, 0.8308, 0.5912], ["Si", 0.9999, 0.9966, 0.5935], ["Si", 0.16, 0.3222, 0.5919], ["Si", 0.3363, 0.6738, 0.5927], ["Si", 0.3323, 0.1612, 0.593], ["Si", 0.4961, 0.4967, 0.5933], ["Si", 0.6682, 0.8322, 0.5935], ["Si", 0.5008, 0.0003, 0.5905], ["Si", 0.67, 0.3345, 0.5922], ["Si", 0.8347, 0.6639, 0.5931], ["Si", 0.832, 0.1645, 0.5933], ["C", 0.1693, 0.6662, 0.5779], ["C", 0.3342, 0.999, 0.5779], ["C", 0.1673, 0.1609, 0.5789], ["C", 0.3299, 0.4981, 0.5803], ["C", 0.5042, 0.8349, 0.5787], ["C", 0.4996, 0.3315, 0.58], ["C", 0.6658, 0.6635, 0.58], ["C", 0.834, 0.9979, 0.5797], ["C", 0.6678, 0.1677, 0.5786], ["C", 0.838, 0.4991, 0.5797], ["C", 0.9986, 0.8308, 0.5791], ["C", 0.9986, 0.3282, 0.5782], ["Si", 0.1672, 0.6664, 0.5377], ["Si", 0.3333, 0.0001, 0.5376], ["Si", 0.1667, 0.1651, 0.538], ["Si", 0.3323, 0.4997, 0.5385], ["Si", 0.5009, 0.8336, 0.5379], ["Si", 0.4995, 0.3327, 0.5383], ["Si", 0.6665, 0.6663, 0.5385], ["Si", 0.8335, 0.9995, 0.5385], ["Si", 0.6673, 0.1672, 0.5378], ["Si", 0.8344, 0.4998, 0.5383], ["Si", 0.9992, 0.8329, 0.5382], ["Si", 0.9995, 0.3322, 0.5378], ["C", 0.1667, 0.5, 0.5243], ["C", 0.3333, 0.8333, 0.5243], ["C", 0.1667, 1.0, 0.5243], ["C", 0.3333, 0.3333, 0.5243], ["C", 0.5, 0.6667, 0.5243], ["C", 0.5, 0.1667, 0.5243], ["C", 0.6667, 0.5, 0.5243], ["C", 0.8333, 0.8333, 0.5243], ["C", 0.6667, 1.0, 0.5243], ["C", 0.8333, 0.3333, 0.5243], ["C", 0.0, 0.6667, 0.5243], ["C", 0.0, 0.1667, 0.5243], ["Si", 0.1667, 0.5, 0.4834], ["Si", 0.3333, 0.8333, 0.4834], ["Si", 0.1667, 1.0, 0.4834], ["Si", 0.3333, 0.3333, 0.4834], ["Si", 0.5, 0.6667, 0.4834], ["Si", 0.5, 0.1667, 0.4834], ["Si", 0.6667, 0.5, 0.4834], ["Si", 0.8333, 0.8333, 0.4834], ["Si", 0.6667, 1.0, 0.4834], ["Si", 0.8333, 0.3333, 0.4834], ["Si", 0.0, 0.6667, 0.4834], ["Si", 0.0, 0.1667, 0.4834], ["C", 0.1667, 0.6667, 0.4698], ["C", 0.3333, 0.0, 0.4698], ["C", 0.1667, 0.1667, 0.4698], ["C", 0.3333, 0.5, 0.4698], ["C", 0.5, 0.8333, 0.4698], ["C", 0.5, 0.3333, 0.4698], ["C", 0.6667, 0.6667, 0.4698], ["C", 0.8333, 0.0, 0.4698], ["C", 0.6667, 0.1667, 0.4698], ["C", 0.8333, 0.5, 0.4698], ["C", 0.0, 0.8333, 0.4698], ["C", 0.0, 0.3333, 0.4698], ["Si", 0.1667, 0.6667, 0.429], ["Si", 0.3333, 0.0, 0.429], ["Si", 0.1667, 0.1667, 0.429], ["Si", 0.3333, 0.5, 0.429], ["Si", 0.5, 0.8333, 0.429], ["Si", 0.5, 0.3333, 0.429], ["Si", 0.6667, 0.6667, 0.429], ["Si", 0.8333, 0.0, 0.429], ["Si", 0.6667, 0.1667, 0.429], ["Si", 0.8333, 0.5, 0.429], ["Si", 0.0, 0.8333, 0.429], ["Si", 0.0, 0.3333, 0.429], ["C", 1.0, 0.5, 0.4155], ["C", 0.1667, 0.8333, 0.4155], ["C", 0.0, 0.0, 0.4155], ["C", 0.1667, 0.3333, 0.4155], ["C", 0.3333, 0.6667, 0.4155], ["C", 0.3333, 0.1667, 0.4155], ["C", 0.5, 0.5, 0.4155], ["C", 0.6667, 0.8333, 0.4155], ["C", 0.5, 1.0, 0.4155], ["C", 0.6667, 0.3333, 0.4155], ["C", 0.8333, 0.6667, 0.4155], ["C", 0.8333, 0.1667, 0.4155], ["Si", 1.0, 0.5, 0.3746], ["Si", 0.1667, 0.8333, 0.3746], ["Si", 0.0, 0.0, 0.3746], ["Si", 0.1667, 0.3333, 0.3746], ["Si", 0.3333, 0.6667, 0.3746], ["Si", 0.3333, 0.1667, 0.3746], ["Si", 0.5, 0.5, 0.3746], ["Si", 0.6667, 0.8333, 0.3746], ["Si", 0.5, 1.0, 0.3746], ["Si", 0.6667, 0.3333, 0.3746], ["Si", 0.8333, 0.6667, 0.3746], ["Si", 0.8333, 0.1667, 0.3746], ["C", 0.1667, 0.6667, 0.3609], ["C", 0.3333, 0.0, 0.3609], ["C", 0.1667, 0.1667, 0.3609], ["C", 0.3333, 0.5, 0.3609], ["C", 0.5, 0.8333, 0.3609], ["C", 0.5, 0.3333, 0.3609], ["C", 0.6667, 0.6667, 0.3609], ["C", 0.8333, 0.0, 0.3609], ["C", 0.6667, 0.1667, 0.3609], ["C", 0.8333, 0.5, 0.3609], ["C", 0.0, 0.8333, 0.3609], ["C", 0.0, 0.3333, 0.3609], ["H", 0.1667, 0.6667, 0.3378], ["H", 0.3333, 0.0, 0.3378], ["H", 0.1667, 0.1667, 0.3378], ["H", 0.3333, 0.5, 0.3378], ["H", 0.5, 0.8333, 0.3378], ["H", 0.5, 0.3333, 0.3378], ["H", 0.6667, 0.6667, 0.3378], ["H", 0.8333, 0.0, 0.3378], ["H", 0.6667, 0.1667, 0.3378], ["H", 0.8333, 0.5, 0.3378], ["H", 0.0, 0.8333, 0.3378], ["H", 0.0, 0.3333, 0.3378], ["Si", 0.001, 0.5049, 0.0006], ["Si", 0.1679, 0.8367, 0.9988], ["Si", 0.999, 0.9979, 0.9975], ["Si", 0.1648, 0.3317, 0.0013], ["Si", 0.3297, 0.6658, 0.9993], ["Si", 0.3347, 0.1692, 0.0006], ["Si", 0.4967, 0.5004, 1.0], ["Si", 0.6634, 0.8356, 0.9995], ["Si", 0.5012, 0.0012, 0.0001], ["Si", 0.6651, 0.3359, 0.9992], ["Si", 0.8326, 0.6682, 0.9989], ["Si", 0.8332, 0.1697, 0.0015], ["C", 0.1666, 0.6694, 0.0134], ["C", 0.3346, 0.002, 0.0131], ["C", 0.1649, 0.1652, 0.0131], ["C", 0.3313, 0.4999, 0.0133], ["C", 0.4971, 0.8327, 0.0134], ["C", 0.5004, 0.3366, 0.0138], ["C", 0.6652, 0.6685, 0.0124], ["C", 0.8327, 0.0012, 0.0126], ["C", 0.6666, 0.1696, 0.0135], ["C", 0.8326, 0.5017, 0.0128], ["C", 0.9991, 0.8332, 0.0126], ["C", 0.9998, 0.336, 0.0138], ["Si", 0.1667, 0.6674, 0.0542], ["Si", 0.3334, 1.0, 0.0541], ["Si", 0.166, 0.1657, 0.0541], ["Si", 0.3332, 0.5, 0.0544], ["Si", 0.4991, 0.8329, 0.0542], ["Si", 0.5003, 0.3341, 0.0544], ["Si", 0.6665, 0.6671, 0.0539], ["Si", 0.8332, 0.9997, 0.054], ["Si", 0.6663, 0.1673, 0.0544], ["Si", 0.8332, 0.5005, 0.0541], ["Si", 0.9997, 0.8331, 0.0537], ["Si", 0.9999, 0.3338, 0.0547], ["C", 0.1667, 0.5, 0.0679], ["C", 0.3333, 0.8333, 0.0679], ["C", 0.1667, 1.0, 0.0679], ["C", 0.3333, 0.3333, 0.0679], ["C", 0.5, 0.6667, 0.0679], ["C", 0.5, 0.1667, 0.0679], ["C", 0.6667, 0.5, 0.0679], ["C", 0.8333, 0.8333, 0.0679], ["C", 0.6667, 1.0, 0.0679], ["C", 0.8333, 0.3333, 0.0679], ["C", 0.0, 0.6667, 0.0679], ["C", 0.0, 0.1667, 0.0679], ["Si", 0.1667, 0.5, 0.1088], ["Si", 0.3333, 0.8333, 0.1088], ["Si", 0.1667, 1.0, 0.1088], ["Si", 0.3333, 0.3333, 0.1088], ["Si", 0.5, 0.6667, 0.1088], ["Si", 0.5, 0.1667, 0.1088], ["Si", 0.6667, 0.5, 0.1088], ["Si", 0.8333, 0.8333, 0.1088], ["Si", 0.6667, 1.0, 0.1088], ["Si", 0.8333, 0.3333, 0.1088], ["Si", 0.0, 0.6667, 0.1088], ["Si", 0.0, 0.1667, 0.1088], ["C", 0.1667, 0.6667, 0.1225], ["C", 0.3333, 0.0, 0.1225], ["C", 0.1667, 0.1667, 0.1225], ["C", 0.3333, 0.5, 0.1225], ["C", 0.5, 0.8333, 0.1225], ["C", 0.5, 0.3333, 0.1225], ["C", 0.6667, 0.6667, 0.1225], ["C", 0.8333, 0.0, 0.1225], ["C", 0.6667, 0.1667, 0.1225], ["C", 0.8333, 0.5, 0.1225], ["C", 0.0, 0.8333, 0.1225], ["C", 0.0, 0.3333, 0.1225], ["Si", 0.1667, 0.6667, 0.1632], ["Si", 0.3333, 0.0, 0.1632], ["Si", 0.1667, 0.1667, 0.1632], ["Si", 0.3333, 0.5, 0.1632], ["Si", 0.5, 0.8333, 0.1632], ["Si", 0.5, 0.3333, 0.1632], ["Si", 0.6667, 0.6667, 0.1632], ["Si", 0.8333, 0.0, 0.1632], ["Si", 0.6667, 0.1667, 0.1632], ["Si", 0.8333, 0.5, 0.1632], ["Si", 0.0, 0.8333, 0.1632], ["Si", 0.0, 0.3333, 0.1632], ["C", 1.0, 0.5, 0.1767], ["C", 0.1667, 0.8333, 0.1767], ["C", 0.0, 0.0, 0.1767], ["C", 0.1667, 0.3333, 0.1767], ["C", 0.3333, 0.6667, 0.1767], ["C", 0.3333, 0.1667, 0.1767], ["C", 0.5, 0.5, 0.1767], ["C", 0.6667, 0.8333, 0.1767], ["C", 0.5, 1.0, 0.1767], ["C", 0.6667, 0.3333, 0.1767], ["C", 0.8333, 0.6667, 0.1767], ["C", 0.8333, 0.1667, 0.1767], ["Si", 1.0, 0.5, 0.2176], ["Si", 0.1667, 0.8333, 0.2176], ["Si", 0.0, 0.0, 0.2176], ["Si", 0.1667, 0.3333, 0.2176], ["Si", 0.3333, 0.6667, 0.2176], ["Si", 0.3333, 0.1667, 0.2176], ["Si", 0.5, 0.5, 0.2176], ["Si", 0.6667, 0.8333, 0.2176], ["Si", 0.5, 1.0, 0.2176], ["Si", 0.6667, 0.3333, 0.2176], ["Si", 0.8333, 0.6667, 0.2176], ["Si", 0.8333, 0.1667, 0.2176], ["C", 0.1667, 0.6667, 0.2313], ["C", 0.3333, 0.0, 0.2313], ["C", 0.1667, 0.1667, 0.2313], ["C", 0.3333, 0.5, 0.2313], ["C", 0.5, 0.8333, 0.2313], ["C", 0.5, 0.3333, 0.2313], ["C", 0.6667, 0.6667, 0.2313], ["C", 0.8333, 0.0, 0.2313], ["C", 0.6667, 0.1667, 0.2313], ["C", 0.8333, 0.5, 0.2313], ["C", 0.0, 0.8333, 0.2313], ["C", 0.0, 0.3333, 0.2313], ["H", 0.1667, 0.6667, 0.2544], ["H", 0.3333, 0.0, 0.2544], ["H", 0.1667, 0.1667, 0.2544], ["H", 0.3333, 0.5, 0.2544], ["H", 0.5, 0.8333, 0.2544], ["H", 0.5, 0.3333, 0.2544], ["H", 0.6667, 0.6667, 0.2544], ["H", 0.8333, 0.0, 0.2544], ["H", 0.6667, 0.1667, 0.2544], ["H", 0.8333, 0.5, 0.2544], ["H", 0.0, 0.8333, 0.2544], ["H", 0.0, 0.3333, 0.2544], ["Ga", 0.18, 0.7355, 0.7001], ["O", 0.8279, 0.653, 0.6289], ["O", 0.7078, 0.0208, 0.858], ["O", 0.1728, 0.8351, 0.6256], ["O", 0.5557, 0.2732, 0.7981], ["Ga", 0.0443, 0.9193, 0.7228], ["Ho", 0.9757, 0.6942, 0.8606], ["O", 0.1751, 0.8381, 0.9638], ["O", 0.2425, 0.6445, 0.7919], ["O", 0.5416, 0.3631, 0.9155], ["O", 0.6722, 0.6543, 0.9153], ["O", 0.6732, 0.1474, 0.7439], ["Ho", 0.1889, 0.4313, 0.8693], ["O", 0.5238, 0.8513, 0.7513], ["O", 0.528, 0.1338, 0.6811], ["Ho", 0.4719, 0.1409, 0.9324], ["Ho", 0.6606, 0.301, 0.7111], ["O", 0.9741, 0.8982, 0.8677], ["O", 0.322, 0.3104, 0.7789], ["O", 0.4507, 0.2078, 0.735], ["O", 0.4234, 0.7131, 0.8465], ["O", 0.1579, 0.5865, 0.726], ["Ho", 0.9013, 0.841, 0.926], ["Ho", 0.4223, 0.9884, 0.7344], ["O", 0.2745, 0.1275, 0.9078], ["Ho", 0.8855, 0.5082, 0.6559], ["O", 0.9468, 0.7243, 0.736], ["O", 0.1282, 0.3562, 0.6832], ["O", 0.0046, 0.712, 0.9066], ["O", 0.3501, 0.6935, 0.6279], ["O", 0.8707, 0.1224, 0.799], ["Ga", 0.0031, 0.3428, 0.9487], ["Ho", 0.4396, 0.6735, 0.7223], ["Ho", 0.657, 0.6485, 0.6567], ["O", 0.0453, 0.7091, 0.6746], ["Ho", 0.7276, 0.5846, 0.8039], ["O", 0.9971, 0.9885, 0.7559], ["Ho", 0.7707, 0.9993, 0.7313], ["O", 0.3115, 0.9808, 0.851], ["O", 0.8263, 0.1593, 0.6282], ["Ga", 0.657, 0.5046, 0.9439], ["O", 0.3587, 0.3484, 0.8513], ["Ga", 0.3553, 0.4116, 0.8139], ["O", 0.3606, 0.4885, 0.9036], ["O", 0.1078, 0.0524, 0.8127], ["Ga", 0.9831, 0.8899, 0.7908], ["O", 0.6527, 0.8421, 0.9635], ["O", 0.1662, 0.379, 0.8174], ["Ga", 0.5114, 0.1727, 0.6439], ["Ga", 0.7527, 0.6291, 0.7254], ["Ga", 0.033, 0.3844, 0.713], ["O", 0.5214, 0.0106, 0.9646], ["Ho", 0.3585, 0.0471, 0.8065], ["O", 0.9309, 0.4415, 0.7901], ["Ho", 0.8437, 0.164, 0.8908], ["O", 0.7923, 0.8168, 0.8044], ["O", 0.2594, 0.9053, 0.7693], ["O", 0.0098, 0.5041, 0.9644], ["O", 0.3366, 0.15, 0.6298], ["O", 0.4913, 0.4996, 0.9634], ["Ga", 0.4921, 0.3269, 0.7652], ["O", 0.5177, 0.5762, 0.8031], ["Ho", 0.4695, 0.9072, 0.8663], ["Ho", 0.4746, 0.7673, 0.8008], ["Ho", 0.1379, 0.9441, 0.6578], ["O", 0.6642, 0.8262, 0.6295], ["Ho", 0.0846, 0.6716, 0.7669], ["O", 0.9816, 0.2378, 0.7392], ["Ho", 0.5408, 0.8904, 0.6601], ["O", 0.0046, 0.9979, 0.6294], ["O", 0.8388, 0.1821, 0.9648], ["O", 0.6696, 0.3363, 0.6288], ["Ho", 0.9582, 0.1397, 0.66], ["O", 0.6356, 0.104, 0.9127], ["O", 0.1536, 0.3271, 0.9651], ["O", 0.5041, 0.0109, 0.6264], ["O", 0.1467, 0.2993, 0.6269], ["O", 0.707, 0.5217, 0.6907], ["O", 0.0352, 0.3748, 0.9105], ["O", 0.3456, 0.1804, 0.9655], ["Ho", 0.2822, 0.4937, 0.6499], ["O", 0.0696, 0.5406, 0.8521], ["Ho", 0.2993, 0.3041, 0.9338], ["O", 0.7448, 0.5613, 0.8505], ["Ho", 0.1626, 0.6928, 0.9326], ["O", 0.8203, 0.6596, 0.9629], ["O", 0.6574, 0.3418, 0.9636], ["Ho", 0.189, 0.0918, 0.8649], ["O", 0.6778, 0.7489, 0.7243], ["O", 0.6715, 0.4899, 0.7552], ["O", 0.3749, 0.7894, 0.9085], ["O", 0.4854, 0.496, 0.6293], ["O", 0.0293, 0.4952, 0.6271], ["Ga", 0.6891, 0.0193, 0.9439], ["Ho", 0.556, 0.4962, 0.8787], ["O", 0.4737, 0.6472, 0.6778], ["Ho", 0.4817, 0.686, 0.9311], ["O", 0.981, 0.7234, 0.8034], ["Ho", 0.7289, 0.2055, 0.7891], ["O", 0.2122, 0.9247, 0.7097], ["O", 0.3231, 0.6569, 0.9639], ["O", 0.8794, 0.3845, 0.6952], ["O", 0.7372, 0.0092, 0.6869], ["O", 0.9987, 0.9868, 0.6906], ["O", 0.8116, 0.991, 0.9178], ["Ga", 0.0908, 0.503, 0.8141], ["O", 0.9952, 0.9875, 0.9629], ["Ho", 0.8714, 0.9956, 0.8367], ["Ho", 0.0773, 0.2084, 0.7783], ["O", 0.0378, 0.193, 0.8663], ["O", 0.5278, 0.9955, 0.8085], ["O", 0.3827, 0.8188, 0.6986]]}, "definitions": "The barrier for holes is the channel's valence edge less the insulator's, and that for electrons is the insulator's conduction edge less the channel's. By our own rule, the glass's valence edge passes over one filled level for every 20 anions, which in oxides usually puts it 0.2 to 0.7 eV under the highest, and with nitrogen can put it further. Its conduction edge passes over up to as many empty levels that are spread over fewer than ten atoms.", "run_times": ["r²SCAN and HSE06 on the channel's crystal in our DFT code (8 atoms): 8 s on 16 vCPUs (Intel Xeon).", "melt, quench and vibrations of the glass with PET-MAD, 6 runs (100 atoms): 2,254 to 2,942 s each on 4 vCPUs (AMD EPYC).", "r²SCAN relaxation of the glass in our DFT code, 6 runs (100 atoms): 134 to 312 s each on 16 vCPUs (AMD EPYC, Intel Xeon).", "levels of the glass in our DFT code, once with HSE06 and twice with dielectric-dependent PBE0, 6 runs (100 atoms): 242 to 301 s each on 16 vCPUs (AMD EPYC).", "melt and quench of the insulator on the channel with PET-MAD, 10 runs (280 atoms): 813 to 2,110 s each on 16 vCPUs (AMD EPYC, Intel Xeon).", "r²SCAN relaxation of the stack in our DFT code, 10 runs (376 atoms): 216 to 503 s each on 16 vCPUs (AMD EPYC, Intel Xeon)."]}